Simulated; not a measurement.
{"formula": "Ta3SbS8", "space_group": "P6_3mc", "property": "Mössbauer parameters", "of": {"nucleus": "121Sb"}, "method": {"name": "r²SCAN", "program": "dft", "known_error": "In our tests its isomer shifts missed 16 measured ones by 0.5 mm/s on average, and its quadrupole couplings missed 83 measured ones of various elements, three of them Sb's, by 10% in the median."}, "notes": ["The parameters are for atoms at rest. Velocities are for the γ ray of 37.13 keV. The coupling is eQVzz, for the ground level's tabulated quadrupole moment Q of −543 mb (Stone, IAEA, INDC(NDS)-0833, 2021).", "The isomer shift is against InSb, from the density at the nucleus by a straight line that is fitted to the measured shifts of 16 sites. In our tests that line put InSb itself at +0.47 mm/s, and not at zero. How well it ranks similar crystals hasn't been tested.", "Spin–orbit coupling is left out, which can move the gradients at and beside Ta and Sb. In our tests it moved some heavy elements' by next to nothing, and Bi's in Bi₂Se₃ by over half."], "values": {"sites": {"Sb": {"isomer_shift_mm_per_s": -6.71, "quadrupole_coupling_mm_per_s": 1.4, "Vzz_1e21_V_per_m2": -3.2, "asymmetry": 0, "Vzz_axis": "along c"}}}, "structure": {"cell": {"a": 6.967, "c": 12.857}, "sites": [["Ta", "6c", 0.1634, 0.8366, 0], ["Sb", "2b", "1/3", "2/3", 0.2394], ["S", "2a", 0, 0, 0.1173], ["S", "2b", "1/3", "2/3", 0.8902], ["S", "6c", 0.1629, 0.8371, 0.3942], ["S", "6c", 0.4996, 0.5004, 0.1165]], "relaxed_in": "r²SCAN", "starting_structure": "a calculated one from the Alexandria database"}, "ground_state": {"method": "r²SCAN", "program": "dft", "energy_above_hull_meV_per_atom": 47, "magnetic_order": "none"}, "notes_on_the_results": {"notes": ["By Löwdin's projections, Sb's valence shell holds 1.84 s and 2.28 p electrons, of which the p orbital along the axis of Vzz holds 0.79 electrons, and the two across it 0.75 each on average. These counts move charge from anions to cations, so they compare only between sites with like neighbours, and to about 0.03 electron. In our tests an imbalance of under 0.2 electron followed the gradient poorly. In a few test crystals an s electron was worth about −19 mm/s of shift, and a p electron +1."]}, "run_times": {"this_property": ["r²SCAN single point with electric field gradients, 2 runs (24 atoms): 9 s (196 k-points) and 22 s (405 k-points) on 16 vCPUs.", "r²SCAN single point (24 atoms, 196 k-points): 33 s on 16 vCPUs (Intel Xeon).", "Together these used 17 vCPU-minutes."]}}